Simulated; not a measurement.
{"formula": "La2RhIn8", "space_group": "P4/mmm", "property": "vacancy", "of": {"defect": "La vacancy", "charge": 0}, "method": {"name": "r²SCAN supercell, relaxed in a fixed cell", "program": "dft", "known_error": "In 25 pure metals the vacancy's energy was 0.3 eV from the measured one on average and up to 1.1 eV off; no alloy or metallic compound was checked, and of magnetic compounds only two oxides, whose O vacancies were 0.3 and 0.9 eV too high."}, "notes": ["It is in a supercell of 55 atoms that repeats every 10.6 Å.", "In the compound the chemical potential of La is at most its element's, and wherever it is lower, the vacancy costs less by as much."], "caution": "Some of these results are doubtful; see the notes after them.", "values": {"formation_energy_with_its_atom_put_in_its_element_eV": 3.07, "the_same_with_no_atom_moved_eV": 3.56, "element_as": "double hcp La (space group P6_3/mmc)", "change_of_net_moment_muB": 0.0}, "structure": {"cell": {"a": 4.72, "c": 12.443}, "sites": [["La", "2g", 0, 0, 0.3055], ["Rh", "1a", 0, 0, 0], ["In", "2e", 0, 0.5, 0.5], ["In", "2h", 0.5, 0.5, 0.3055], ["In", "4i", 0, 0.5, 0.1177]], "relaxed_in": "r²SCAN", "starting_structure": "a measured one from the Crystallography Open Database"}, "ground_state": {"method": "r²SCAN", "program": "dft", "energy_above_hull_meV_per_atom": 1, "magnetic_order": "none"}, "notes_on_the_results": {"notes": ["The energy with no atom moved is rough, since it adds the gain by relaxing as found on the relaxation's coarser k-points.", "Relaxing moves the nearest atoms: 12 In by 0.15 Å inwards on average; 1 Rh by 0.06 Å outwards.", "The final run's finer k-points raised the vacancy's energy by 0.11 eV, which is included. A learned potential (PET-OMat) gave DFT its first guess, and found no other low minimum by pushing the atoms around this vacancy."]}, "run_times": {"this_property": ["The learned potential PET-OMat, relaxations of a supercell with a vacancy (54 atoms, 1 defect position): 49 s on 16 vCPUs (AMD EPYC).", "r²SCAN relaxation in a fixed cell, 2 runs (12 k-points, 4 steps): 63 s (54 atoms) and 63 s (55 atoms) on 16 vCPUs (AMD EPYC).", "r²SCAN single point, 5 runs: from 34 s (54 atoms, 12 k-points) to 4.7 min (54 atoms, 120 k-points) on 16 vCPUs (AMD EPYC), summing to 8.6 min.", "r²SCAN single point (11 atoms, 60 k-points): 19 s on 4 vCPUs (AMD EPYC).", "Together these used 3.1 vCPU-hours.", "Its runs, timed or not, include those on the perfect crystal, but not any shared ones behind its element's energy."]}}